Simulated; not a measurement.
{"series": "The (11-25)[1-100] symmetric tilt boundary in hcp crystals", "what_changes": "the crystal", "about": "These values are gathered from the members' own records, and the series may have further members that aren't given here. A pair of members is compared in the methods that have both. The methods disagree on it if two put it in opposite orders, each by more than any stated margin, and it's otherwise too close to tell if one is within that margin. Signs are counted likewise. A percentage is null where the mean size is within the margin. Agreement between methods doesn't show that they're right.", "quantities": [{"quantity": "the boundary's energy, in J/m²", "methods_and_checks": [{"for": ["Co"], "about": "DFT at 0 K in the DFT code, on the lowest form that a search with potentials found, but for any that was set aside. The parted faces keep the boundary's repeat, with no larger reconstruction, and may keep part of the boundary. This sort missed its lab check, of clean boundaries in metals. The median of three of our higher-energy boundaries stood for a polycrystal. The energies were measured hot, and ours are at 0 K. Works of separation are unchecked."}, {"for": ["Hf", "Os", "Re", "Ru", "Ti", "Zr"], "about": "DFT at 0 K in the DFT code, on the lowest form that a search with potentials found, but for any that was set aside. r²SCAN relaxed it, and PBEsol and RPBE are single points, scaled to their own bulk volumes. The parted faces keep the boundary's repeat, with no larger reconstruction, and may keep part of the boundary. This sort missed its lab check, of clean boundaries in metals. The median of three of our higher-energy boundaries stood for a polycrystal. The energies were measured hot, and ours are at 0 K. Works of separation are unchecked."}], "members": [{"member": "Co"}, {"member": "Hf", "note": "Few or none of the search's random starts led straight to this form, so a lower one may well exist. The grains are distorted even in their middles (an atom's neighbours lie up to 0.17 Å from their places), so the two boundaries interact. ", "r²SCAN": 0.902, "PBEsol": 0.851, "RPBE": 0.839}, {"member": "Os", "r²SCAN": 2.664, "PBEsol": 2.788, "RPBE": 2.449}, {"member": "Re", "r²SCAN": 1.835, "PBEsol": 2.043, "RPBE": 1.776}, {"member": "Ru", "r²SCAN": 2.145, "PBEsol": 2.286, "RPBE": 1.956}, {"member": "Ti", "note": "In our r²SCAN single points the ω phase lies about 15 meV an atom below hcp, so an ω-like core would be favoured. Few or none of the search's random starts led straight to this form, so a lower one may well exist. With all its atoms free, the cleaved cell's thin grains or its second boundary changed, and r²SCAN's work of separation was 2.99 J/m². So the half of it around that boundary was held, which can leave the work a few per cent high. The grains are distorted even in their middles (an atom's neighbours lie up to 0.27 Å from their places), so the two boundaries interact. 59% of the cell's atoms fit neither grain, so this is a wide layer, perhaps of another phase, whose energy needn't be a sharp boundary's and may depend on the cell.", "r²SCAN": 0.673, "PBEsol": 0.635, "RPBE": 0.655}, {"member": "Zr", "note": "In our r²SCAN single points the ω phase lies about 15 meV an atom below hcp, so an ω-like core would be favoured. With all its atoms free, the cleaved cell's thin grains or its second boundary changed, and r²SCAN's work of separation was 2.53 J/m². So the half of it around that boundary was held, which can leave the work a few per cent high. The grains are distorted even in their middles (an atom's neighbours lie up to 0.19 Å from their places), so the two boundaries interact. 50% of the cell's atoms fit neither grain, so this is a wide layer, perhaps of another phase, whose energy needn't be a sharp boundary's and may depend on the cell.", "r²SCAN": 0.684, "PBEsol": 0.664, "RPBE": 0.663}]}, {"quantity": "the work of separation, in J/m²", "methods_and_checks": [{"for": ["Co"], "about": "DFT at 0 K in the DFT code, on the lowest form that a search with potentials found, but for any that was set aside. The parted faces keep the boundary's repeat, with no larger reconstruction, and may keep part of the boundary. This sort missed its lab check, of clean boundaries in metals. The median of three of our higher-energy boundaries stood for a polycrystal. The energies were measured hot, and ours are at 0 K. Works of separation are unchecked."}, {"for": ["Hf", "Os", "Re", "Ru", "Ti", "Zr"], "about": "DFT at 0 K in the DFT code, on the lowest form that a search with potentials found, but for any that was set aside. r²SCAN relaxed it, and PBEsol and RPBE are single points, scaled to their own bulk volumes. The parted faces keep the boundary's repeat, with no larger reconstruction, and may keep part of the boundary. This sort missed its lab check, of clean boundaries in metals. The median of three of our higher-energy boundaries stood for a polycrystal. The energies were measured hot, and ours are at 0 K. Works of separation are unchecked."}], "members": [{"member": "Co"}, {"member": "Hf", "note": "Few or none of the search's random starts led straight to this form, so a lower one may well exist. The grains are distorted even in their middles (an atom's neighbours lie up to 0.17 Å from their places), so the two boundaries interact. ", "r²SCAN": 3.52, "PBEsol": 3.55, "RPBE": 2.92}, {"member": "Os", "r²SCAN": 5.58, "PBEsol": 5.88, "RPBE": 4.73}, {"member": "Re", "r²SCAN": 5.38, "PBEsol": 5.67, "RPBE": 4.65}, {"member": "Ru", "r²SCAN": 4.76, "PBEsol": 5.13, "RPBE": 3.96}, {"member": "Ti", "note": "In our r²SCAN single points the ω phase lies about 15 meV an atom below hcp, so an ω-like core would be favoured. Few or none of the search's random starts led straight to this form, so a lower one may well exist. With all its atoms free, the cleaved cell's thin grains or its second boundary changed, and r²SCAN's work of separation was 2.99 J/m². So the half of it around that boundary was held, which can leave the work a few per cent high. The grains are distorted even in their middles (an atom's neighbours lie up to 0.27 Å from their places), so the two boundaries interact. 59% of the cell's atoms fit neither grain, so this is a wide layer, perhaps of another phase, whose energy needn't be a sharp boundary's and may depend on the cell.", "r²SCAN": 3.68, "PBEsol": 4.12, "RPBE": 3.32}, {"member": "Zr", "note": "In our r²SCAN single points the ω phase lies about 15 meV an atom below hcp, so an ω-like core would be favoured. With all its atoms free, the cleaved cell's thin grains or its second boundary changed, and r²SCAN's work of separation was 2.53 J/m². So the half of it around that boundary was held, which can leave the work a few per cent high. The grains are distorted even in their middles (an atom's neighbours lie up to 0.19 Å from their places), so the two boundaries interact. 50% of the cell's atoms fit neither grain, so this is a wide layer, perhaps of another phase, whose energy needn't be a sharp boundary's and may depend on the cell.", "r²SCAN": 3.2, "PBEsol": 3.32, "RPBE": 2.72}]}, {"quantity": "the excess volume, in Å³/Å²", "methods_and_checks": [{"for": ["Co"], "about": "DFT at 0 K in the DFT code, on the lowest form that a search with potentials found, but for any that was set aside. The parted faces keep the boundary's repeat, with no larger reconstruction, and may keep part of the boundary. This sort missed its lab check, of clean boundaries in metals. The median of three of our higher-energy boundaries stood for a polycrystal. The energies were measured hot, and ours are at 0 K. Works of separation are unchecked."}, {"for": ["Hf", "Os", "Re", "Ru", "Ti", "Zr"], "about": "DFT at 0 K in the DFT code, on the lowest form that a search with potentials found, but for any that was set aside. r²SCAN relaxed it, and PBEsol and RPBE are single points, scaled to their own bulk volumes. The parted faces keep the boundary's repeat, with no larger reconstruction, and may keep part of the boundary. This sort missed its lab check, of clean boundaries in metals. The median of three of our higher-energy boundaries stood for a polycrystal. The energies were measured hot, and ours are at 0 K. Works of separation are unchecked."}], "members": [{"member": "Co"}, {"member": "Hf", "note": "Few or none of the search's random starts led straight to this form, so a lower one may well exist. The grains are distorted even in their middles (an atom's neighbours lie up to 0.17 Å from their places), so the two boundaries interact. ", "r²SCAN": 0.15}, {"member": "Os", "r²SCAN": 0.36}, {"member": "Re", "r²SCAN": 0.22}, {"member": "Ru", "r²SCAN": 0.32}, {"member": "Ti", "note": "In our r²SCAN single points the ω phase lies about 15 meV an atom below hcp, so an ω-like core would be favoured. Few or none of the search's random starts led straight to this form, so a lower one may well exist. With all its atoms free, the cleaved cell's thin grains or its second boundary changed, and r²SCAN's work of separation was 2.99 J/m². So the half of it around that boundary was held, which can leave the work a few per cent high. The grains are distorted even in their middles (an atom's neighbours lie up to 0.27 Å from their places), so the two boundaries interact. 59% of the cell's atoms fit neither grain, so this is a wide layer, perhaps of another phase, whose energy needn't be a sharp boundary's and may depend on the cell.", "r²SCAN": 0.08}, {"member": "Zr", "note": "In our r²SCAN single points the ω phase lies about 15 meV an atom below hcp, so an ω-like core would be favoured. With all its atoms free, the cleaved cell's thin grains or its second boundary changed, and r²SCAN's work of separation was 2.53 J/m². So the half of it around that boundary was held, which can leave the work a few per cent high. The grains are distorted even in their middles (an atom's neighbours lie up to 0.19 Å from their places), so the two boundaries interact. 50% of the cell's atoms fit neither grain, so this is a wide layer, perhaps of another phase, whose energy needn't be a sharp boundary's and may depend on the cell.", "r²SCAN": 0.1}]}]}